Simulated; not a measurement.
{"formula": "Li3P", "space_group": "P6_3/mmc", "property": "point defect", "of": {"defect": "Cu on Li's site", "site": ["Li", "2b", 0, 0, 0.25]}, "method": {"name": "HSE06 supercell at one k-point, with the atoms held where r²SCAN left them after a search in PBEsol, and corrected for its size", "program": "VASP 6.6.1, with our DFT code for the band gap and the permittivities, and pydefect 0.10.1 for the correction", "known_error": "Twelve levels of V to Ni in five semiconductors, none an oxide or halide, lay 0.2 eV too near the valence band on average and up to 0.75."}, "notes": ["Where Cu has a partly filled d or f shell, its levels are less sure, since its structures and spins come from semilocal functionals, and a hybrid too can misplace such a shell.", "An electron that might trap itself beside it wasn't sought. Only the nearest neighbours are listed, so longer bonds may be left out."], "caution": "The crystal's structure or ground state is in some doubt; see the notes after the results.", "values": {"host_band_gap_eV": 1.3, "stable_charges": [0], "transition_levels": []}, "structure": {"cell": {"a": 4.229, "c": 7.557}, "sites": [["Li", "2b", 0, 0, 0.25], ["Li", "4f", "1/3", "2/3", 0.5843], ["P", "2c", "1/3", "2/3", 0.25]], "relaxed_in": "r²SCAN", "starting_structure": "a measured one from the Crystallography Open Database"}, "ground_state": {"method": "r²SCAN", "program": "our DFT code", "energy_above_hull_meV_per_atom": 0, "magnetic_order": "none"}, "notes_on_the_results": {"notes": ["Charges from +2 to −2 were calculated, in a supercell of 64 atoms whose images lie 10.5 Å apart. There, at one mean-value k-point, away from Γ, VASP relaxed 17 defect structures with PBEsol, and then, with r²SCAN, the best at each charge that the defect held. A relaxation stops, often at its first step in the second functional, once it is predicted to gain under 4 meV more in the first or 8 meV in the second, and that gain is counted. One that runs out of steps may have up to 50 meV left. The size correction (after Kumagai and Oba) uses a static permittivity of 10.9 to 11.0 by axis. Of two sites it is on the one that is lowest at a charge of 0, by 0.37 eV in PBEsol. Its other charges were started only there, and on another site its levels may differ.", "VASP then ran HSE06 on two of the defect's structures and on the perfect cell, with the atoms held. Those are the states that were stable in r²SCAN or might become so, with any other spin that lay lowest in PBEsol but that neither of the two could hold, and the hybrid hasn't tested any other charge. The valence-band top is the perfect cell's highest level, moved by r²SCAN's step from its k-point to the true top, and the gap of 1.3 eV is HSE06's by our DFT code.", "The defect is neutral at every Fermi level, with no level found in the gap. No positive state was found to be stable in the gap (though the crossing (+1/0) lies only 0.07 eV inside the valence band). No negative state was found to be stable in the gap.", "Counting from the valence-band top, the study from r²SCAN's energies, in the same gap, has no level in the gap.", "At a charge of 0, it has 3 P at 2.35 Å and 6 Li at 2.68 Å, where Li had 3 P at 2.44 Å and 6 Li at 2.74 Å.", "The remaining notes are on the crystal's structure and ground state.", "Learned potentials relaxed some other structures of this formula and put them higher, and DFT didn't calculate them, so one may still be lower.", "At its size, the gap in r²SCAN is typically 20 to 40% too narrow, by our tests, and can be under half the real one."]}, "run_times": {"this_property": ["Our DFT code, r²SCAN single point (8 atoms, 108 k-points): 4 s on 4 vCPUs (Intel Xeon).", "Our DFT code, HSE06 single point with band energies (8 atoms, 196 k-points, bands at 2 k-points): 25 s on 16 vCPUs (Intel Xeon).", "Our DFT code, r²SCAN single point with band energies (8 atoms, 196 k-points, bands at 4 k-points): 6 s on 4 vCPUs (Intel Xeon).", "Our DFT code, r²SCAN DFPT Γ-point phonons, permittivity and Born charges with their ground state (8 atoms, 196 k-points, further k-points of its own for the field's response): 17 s on 16 vCPUs (Intel Xeon).", "pydefect, finite-size charge corrections, 18 runs: 2 to 3 s each on 4 vCPUs, summing to 38 s.", "Its runs, timed or not, include those on the perfect crystal, and the semilocal search for the defect's structures."]}}